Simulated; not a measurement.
{"formula": "NaAcCoO4", "space_group": "P2_1/m", "property": "refractive index and optical absorption", "method": {"name": "r²SCAN+U by independent particles, moved to HSE06's gap, without excitons, local fields, phonons or spin–orbit coupling", "program": "dft", "known_error": "We have no test on magnets, and in our tests on 54 other crystals with direct gaps over 1.2 eV, it missed the refractive index measured below the gap by 3% on average."}, "notes": ["In a magnet one shift for all transitions is crude, and those within an ion's own shell, which colour many such crystals, are missing.", "The onsets share the error of HSE06's gap. In our tests on 44 magnetic insulators of 3d metals, HSE06 missed the measured gap, mostly an edge of absorption, by 0.7 eV on average, and was usually too wide.", "The remaining notes are on the crystal's structure and ground state.", "In our tests on oxides, the gap in r²SCAN with a U missed measured ones by 0.5 eV on average, and was about as often too wide as too narrow.", "r²SCAN+U can choose the wrong magnetic order, or give one to a crystal that really has none."], "values": {"refractive_index_at_long_wavelengths": 1.86, "electronic_permittivity": 3.45, "refractive_index_at_589_nm": 1.94, "refractive_index_at_589_nm_by_polarisation": {"nearly perpendicular to the ab plane": 1.9, "at 9° from b": 1.9, "along a": 2.02}, "birefringence_at_long_wavelengths": 0.106, "birefringence_at_589_nm": 0.13, "abbe_number": 12, "onset_of_direct_absorption_at_1_per_μm_eV": 3.19, "onset_above_band_gap_eV": 0.04, "onset_of_direct_absorption_at_10_per_μm_eV": 3.56, "direct_absorption_at_589_nm_per_μm": 0, "efficiency_of_an_ideal_solar_cell_0.5_μm_thick_by_direct_absorption_percent": 2.9}, "structure": {"cell": {"a": 6.407, "b": 5.643, "c": 7.123, "beta": 96.49}, "sites": [["Na", "2e", 0.087, 0.25, 0.1505], ["Co", "2e", 0.8216, 0.25, 0.6639], ["Ac", "2e", 0.3106, 0.25, 0.6044], ["O", "2e", 0.0473, 0.25, 0.8338], ["O", "2e", 0.9124, 0.25, 0.4356], ["O", "4f", 0.3524, 0.5031, 0.3224]], "relaxed_in": "r²SCAN+U (U = 2.3 eV on Co)", "starting_structure": "a calculated one from the Alexandria database"}, "ground_state": {"method": "r²SCAN+U", "program": "dft", "energy_above_hull_meV_per_atom": 172, "magnetic_order": "antiferromagnetic"}, "notes_on_the_results": {"notes": ["Every transition is moved up by 1.24 eV, which makes the least direct gap 3.15 eV, as in HSE06. That is also its band gap.", "The transition across r²SCAN+U's least direct gap is weak: its Kane energy 2|p|²/m is 0.02 eV, as a mean over polarisations. That is summed over the 2 transitions within about 0.03 eV of the lowest. No transition at that point up to 3.0 eV higher has a mean Kane energy of 1 eV.", "The polarisations' onsets lie close together: their spread, from where one reaches 1 per μm to where all do, is 0.08 eV.", "Up to 10 eV, the mean ε₂, smoothed by 0.1 eV, has peaks of 2.6 at 4.1 eV, 2.9 at 4.6 eV and 2.9 at 7.0 eV.", "Sunlight (AM1.5G) offers 1.2 mA/cm² above the band gap of 3.15 eV, of which a film 500 nm thick on a mirror, with no reflection at its front, absorbs 1.1. With only the radiative loss of a perfect absorber with that gap, a film's efficiency would be 2.9%."]}, "run_times": {"this_property": ["HSE06 single point with band energies (28 atoms, 9 k-points, bands at 1 k-point, spin-polarised): 44 s on 32 vCPUs (Intel Xeon).", "r²SCAN+U single point with independent-particle optics, 2 runs (28 atoms, 80 k-points, spin-polarised): 4.2 min (1 k-point for the optics, 112 empty bands) and 97 min (169 empty bands, k·p interpolation between the k-points) on 16 vCPUs (Intel Xeon).", "Together these used 27 vCPU-hours."]}}